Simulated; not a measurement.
{"fragment": "CH3C(C)C", "formula": "C4H3", "face": "Ni(111)", "about": "Part of a network of reactions for the thermal atomic layer deposition of Ni on itself. The slab was cut from the crystal at rev-vdW-DF2's lattice (a = 3.497 Å), and is 6.1 Å thick, with its lowest 50% of atoms held. It's a magnet in rev-vdW-DF2, with up to 0.7 μB on an atom, and the learned potentials that proposed its structures take no spin. In rev-vdW-DF2's tests of this slab with Cl, CO and an adatom, a finer k-mesh than the energies' moved an energy of adsorption by up to 0.01 eV (0.8%), a wider cell (where the site was the same) by 0.007 eV (0.4%), and more held layers by 0.01 eV (0.6%), where the percentages are of those energies' mean size. r²SCAN+rVV10 makes the clean slab a stronger magnet than rev-vdW-DF2 does (0.81 μB an atom against 0.65), and can stand apart on it: counted from CH₄ and H₂, it puts a C atom 0.48 eV higher, against at most 0.13 on the pure metals without spin.", "method": "Plane-wave PAW DFT. rev-vdW-DF2 made the structures and vibrations, from starts that learned potentials proposed, and r²SCAN+rVV10, optB88-vdW and RPBE are single points on those structures. optB88-vdW is close kin to rev-vdW-DF2, so their agreement shows little, and RPBE has no dispersion, so it binds large fragments too weakly. A star marks what is adsorbed. Each fragment is alone in its cell on a clean face, where a film that grows is crowded and rough. Energies are electronic, with no zero-point energy unless they say so. The slab is Ni64, with its lowest 32 atoms held, in a cell of 0.85 nm² by 22.5 Å, with a dipole correction. Its k-mesh is 2×2 shifted for structures and 3×3 shifted for energies, which are extrapolated from a Gaussian smearing of 0.2 eV. Each energy had a search for lower electronic states. rev-vdW-DF2's also tested for a magnet, and the other methods have spin only where it found one. Free molecules and solids were relaxed in rev-vdW-DF2 too, in cells and meshes of their own, and each method has one cutoff for them and the slab. Atoms count as bonded within 1.22 times the sum of their covalent radii plus 0.1 Å, and hollows of different stacking aren't told apart. Wavenumbers are with the slab held still, so by the reduced mass the stretch of a bond to one of its atoms is too low, by up to about half where that atom is much the lighter.", "search": "The learned potential PET-MAD relaxed 112 starts, which were made by docking it at random sites. It then tried 64 changes to the lowest. Another learned potential relaxed 144 more starts. DFT relaxed 2 of the proposed structures.", "known_errors": ["Against 9 binding energies of H, O and small molecules on Ru, Rh and Ir, derived from measurements, the mean absolute error was 0.33 eV (29% of the mean size) in rev-vdW-DF2, 0.49 (43%) in r²SCAN+rVV10, 0.33 (29%) in optB88-vdW and 0.29 (25%) in RPBE. In rev-vdW-DF2, all of them were too strong. RPBE's error is mostly that of NH₃ and two alkanes, which it binds too weakly or not at all. In rev-vdW-DF2, 7 differences between them of over 0.2 eV (0.61 on average) were 25% off, and 100% had the right sign. So rev-vdW-DF2 missed our pass mark (0.2 eV and 25%, with differences under 50% off and 85% right in sign). Trends between faces are barely tested. No measured case had a halogen, a precursor or a large ligand, or was on Mo or a compound.", "A random 75 early fragments were searched again, about three times as hard and from another seed. In rev-vdW-DF2 that found a state over 0.1 eV lower (3% of a mean formation energy) in 6 of them, by at most 0.8 eV. The larger ones among them had had about 50 to 65 starts on PET-MAD, where later ones have 112."], "first_starts_that_became_something_else_on_PET-MAD": {"CH3CCC*": 3, "cyclo[C(CH3)CC]*": 2}, "formation_energy_eV": {"reaction": "4 CH4(g) → CH3C(C)C* + 6.5 H2(g)", "rev-vdW-DF2": 4.56, "r²SCAN+rVV10": 5.2, "optB88-vdW": 4.64, "RPBE": 5.92, "range": "1.36 eV, 27% of their mean size (0.64 eV without RPBE)", "signs": "agree"}, "in_rev-vdW-DF2": {"bonded": "C to 3 Ni (×2); C to 1 Ni", "bonds_to_the_slab_Å": {"C1–Ni(s)": [1.83, 1.87, 1.94], "C2–Ni(s)": [2.09], "C3–Ni(s)": [1.84, 1.86, 1.94]}, "own_bonds_Å": {"C1–C2": 1.44, "C2–C3": 1.43, "C2–C4": 1.5, "C4–H5": 1.1, "C4–H6": 1.1, "C4–H7": 1.1}, "bader_charge_e": -0.76, "bader_charges_e": {"C1": -0.43, "C2": -0.03, "C3": -0.43, "C4": 0.04, "H5": 0.03, "H6": 0.03, "H7": 0.03}, "work_function_eV": {"clean": 5.33, "with_it": 4.79}, "d_band_centre_of_the_bonded_atoms_when_clean_eV": -1.46, "moment_of_the_cell_μB": {"clean": 41.45, "with_it": 39.09}, "largest_move_of_a_slab_atom_Å": 0.17, "wavenumbers_cm-1": "107 134 171 323 330 396 429 520 577 585 874 954 997 1165 1311 1344 1420 1421 2940 3001 3029", "poses_and_their_eV_above_it_on_the_structures_mesh": [["C to 3 Ni (×2); C to 1 Ni", 0.0], ["C to 3 Ni (×2); C to 1 Ni", 0.06]], "structure_Å": "C1 0.00 0.00 1.24; C2 0.25 -1.19 2.00; C3 1.16 -2.00 1.24; C4 -0.49 -1.62 3.23; H5 0.06 -1.26 4.12; H6 -1.49 -1.17 3.25; H7 -0.56 -2.71 3.28; Ni(s) -0.20 -1.45 -0.03; Ni(s) -1.32 0.78 0.17; Ni(s) 1.16 0.80 0.06; Ni(s) 1.17 -3.53 0.16; Ni(s) 2.43 -1.38 0.06"}, "run_times": ["a search for a fragment's poses with the learned potential PET-MAD (71 atoms): 570 s on 16 vCPUs (AMD EPYC).", "relaxations with a learned potential, and not DFT (71 atoms): 31 s on one shared H100.", "rev-vdW-DF2 relaxation of a slab, 3 runs (64 to 71 atoms): 78 to 446 s each on 16 vCPUs (AMD EPYC, Intel Xeon).", "rev-vdW-DF2 single point on a slab, with a search for lower electronic states, 3 runs (64 to 71 atoms): 145 to 278 s each on 16 vCPUs (AMD EPYC, Intel Xeon).", "r²SCAN+rVV10 single point on a slab, with a search for lower electronic states, 2 runs (64 to 71 atoms): 550 to 672 s each on 16 vCPUs (AMD EPYC, Intel Xeon).", "optB88-vdW single point on a slab, with a search for lower electronic states, 2 runs (64 to 71 atoms): 158 to 237 s each on 16 vCPUs (AMD EPYC).", "RPBE single point on a slab, with a search for lower electronic states, 2 runs (64 to 71 atoms): 316 to 357 s each on 16 vCPUs (Intel Xeon).", "rev-vdW-DF2 force constants of an adsorbate by finite differences in the DFT code, 2 runs (71 atoms): 493 to 499 s each on 16 vCPUs (AMD EPYC)."]}